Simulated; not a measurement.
{"material": "amorphous SiO₂/largely crystalline HfO₂ with an oxide layer of 50% Ge and 50% La", "family": "dipole layers between amorphous silica and largely crystalline hafnia", "design": {"dopant": "Ge", "codopant": "La", "share": 50}, "added_cations_1e14_per_cm2": {"Ge": 3.63, "La": 3.63}, "method": "Learned potentials made this structure. NEP89 quenched the two films, and PET-MAD relaxed them, and then, with every mass set to 25 u, melted the middle of the stack at 5000 K, held it at 3200 K for 4.5 ps, cooled it to 1400 K in 9 ps and then to 100 K, and relaxed it. r²SCAN at 500 eV (PAW, Γ point, dipole correction) then relaxed it for up to 12 steps, towards 0.12 eV/Å. Atoms tagged 0 stayed where the potentials put them, and those tagged 2 moved as one body. The undoped stacks' and crystalline oxides' values were calculated beforehand in the DFT code, with the same PAW files. A threshold shift is the vacuum step of a blank, which is the same stack with a layer of HfO₂, less this stack's.", "check_against_measurements": "This method missed its check: for six elements, differences between mean shifts were 0.32 V off, where 0.25 was allowed and predicting no change gives 0.44. That supports a large change's direction, and not its size. The other quantities are unchecked. No measured shift was compared for Ge.", "limits": "There is no silicon channel, gate metal or fixed charge, and the layer was put at the interface by hand. The potentials have no explicit long-range electrostatics. PET-MAD's energies favour large dipoles more than r²SCAN's do, so it probably exaggerates differences between layers. The slab's free faces can set its gap. The melt's height is fixed by an assumed volume for each oxide, which the added thickness mostly repeats.", "note": "This is one small glass. Its step scatters from glass to glass by 0.6 to 1.2 V, depending on the layer, so only the mean of many is a prediction. A state's shares are as the DFT code divides it among the atoms, and another division would give other shares.", "zero_of_the_shifts": "The blank only adds HfO₂ to HfO₂, which should shift nothing, yet its vacuum step lies 0.26 ± 0.05 V from that of the stack with no layer, for an unknown cause. So the zero of these shifts is unsure by about that much, and those from the blank were mostly more negative than the measured ones.", "threshold_shift_of_all_cells_V": {"mean": -0.325, "standard_error": 0.071, "cells": 128, "mean_from_the_stack_with_no_layer": -0.06}, "r2SCAN": {"vacuum_step_hafnia_less_silica_eV": -0.066, "slab_gap_eV": 3.786, "highest_filled_state_shares": {"O": 0.93, "Si": 0.0, "Hf": 0.04, "Ge": 0.0, "La": 0.02}, "lowest_empty_state_shares": {"O": 0.62, "Si": 0.17, "Hf": 0.02, "Ge": 0.04, "La": 0.15}, "threshold_shift_V": -1.527, "largest_force_left_eV_per_angstrom": 0.059, "dopants": {"Ge": {"effective_coordination_number": 4.21, "oxygen_bond_angstrom": 1.775, "share_of_its_oxygens_on_Si": 0.19, "share_of_its_oxygens_on_Hf": 0.62}, "La": {"effective_coordination_number": 5.17, "oxygen_bond_angstrom": 2.427, "share_of_its_oxygens_on_Si": 0.33, "share_of_its_oxygens_on_Hf": 0.52}}, "Si_O_Si_bridges": 46, "oxygens_on_one_Si": 5, "O_O_bonds": 0}, "structure_from_the_learned_potentials": {"cell_angstrom": [10.5, 10.5, 29.0], "elements": "O O O Si O O Si O O Si Si Si O O Si Si O Si O Si O Si Si Si O O Si O Si O O O Si Si O O Si O O Si O O Si O O O O O O O O O O Si O Si Si O O Si O O O O O O O O Si O O O O O O O Hf Hf Hf Hf Hf Hf O Hf O Hf O O O O Hf O Hf O O O Hf O O Hf O O O O O O Hf Hf O O O O Hf Hf O O O O O O O O O O Hf O O O O O Hf Hf Hf Hf O Hf O Hf O O O O O Hf Ge O O O La O O O La O La O O O O Ge O O Ge O Ge La", "tags": "1001000010000011101111011111001000101000010000101111001100011000011101012112222121111112122211222211221111112121212121112122212122112222121212211111111111111111111111", "positions_angstrom": [[4.963, 1.702, 18.1], [1.394, 6.51, 7.408], [8.62, 4.161, 5.151], [0.445, 6.71, 11.181], [8.257, 10.079, 8.691], [5.277, 7.773, 5.623], [3.845, 8.242, 6.191], [9.301, 0.424, 6.589], [5.13, 8.469, 10.0], [4.896, 7.31, 8.901], [1.675, 0.043, 8.776], [8.517, 4.153, 8.279], [9.757, 8.275, 7.322], [2.667, 0.768, 7.739], [8.215, 0.099, 10.23], [7.736, 3.056, 10.551], [2.773, 1.834, 12.216], [6.628, 7.547, 6.477], [4.236, 6.087, 9.725], [2.605, 0.162, 11.975], [3.915, 2.216, 9.784], [5.93, 7.13, 12.809], [4.367, 3.67, 6.194], [5.464, 9.533, 11.143], [0.765, 0.233, 12.346], [9.799, 5.667, 11.889], [8.294, 5.277, 12.49], [0.405, 8.046, 12.107], [2.022, 5.938, 6.026], [6.277, 7.185, 8.043], [6.695, 10.466, 10.709], [3.202, 4.806, 6.059], [3.911, 0.792, 6.729], [8.727, 9.536, 7.24], [6.427, 2.644, 9.687], [3.847, 7.892, 7.795], [10.215, 9.497, 12.324], [3.892, 2.138, 5.771], [4.679, 3.568, 7.783], [0.535, 7.675, 8.129], [0.061, 2.708, 6.32], [8.183, 5.126, 14.131], [7.195, 4.681, 5.821], [7.486, 8.92, 6.409], [1.434, 8.998, 8.373], [0.747, 5.16, 5.309], [8.592, 1.66, 10.713], [3.81, 9.864, 5.948], [0.102, 7.05, 9.618], [7.89, 3.715, 12.06], [5.95, 8.718, 12.483], [1.419, 3.228, 10.613], [7.202, 4.192, 7.359], [10.064, 4.243, 5.97], [7.161, 6.354, 12.048], [3.577, 5.774, 11.205], [5.148, 2.332, 8.711], [7.341, 6.294, 5.76], [0.371, 0.977, 8.575], [2.947, 2.875, 10.912], [2.166, 10.46, 10.329], [2.702, 7.331, 5.436], [9.688, 4.899, 7.422], [8.979, 2.593, 8.395], [5.714, 4.137, 5.343], [1.994, 6.189, 11.286], [3.741, 4.2, 11.469], [8.263, 4.453, 9.819], [9.943, 1.676, 7.444], [4.496, 6.533, 12.33], [5.21, 1.019, 7.725], [4.307, 0.005, 11.609], [9.998, 0.777, 23.849], [6.204, 7.096, 14.409], [10.044, 9.591, 20.134], [1.249, 3.17, 21.833], [3.001, 4.588, 22.314], [1.248, 1.925, 23.421], [8.254, 7.17, 23.424], [9.794, 5.951, 17.836], [6.5, 4.589, 22.314], [8.355, 2.914, 19.663], [3.145, 1.71, 20.088], [8.542, 8.114, 19.797], [10.145, 6.933, 20.044], [3.064, 0.512, 18.464], [2.921, 6.962, 20.112], [8.26, 8.419, 21.842], [2.551, 7.598, 17.802], [1.25, 5.698, 22.034], [10.001, 9.834, 22.327], [1.252, 8.419, 21.841], [1.258, 3.272, 19.616], [2.181, 2.423, 17.94], [10.004, 8.466, 23.804], [3.0, 8.468, 23.797], [8.25, 1.923, 23.419], [2.998, 3.22, 23.789], [5.298, 2.552, 15.271], [3.874, 2.832, 16.632], [9.999, 3.219, 23.794], [4.749, 0.449, 22.03], [1.308, 10.04, 18.16], [6.575, 1.706, 20.087], [6.439, 9.279, 20.203], [0.724, 6.324, 16.017], [4.539, 8.256, 19.742], [3.129, 5.713, 18.439], [4.752, 5.702, 22.026], [4.743, 4.204, 18.089], [6.497, 3.219, 23.785], [3.094, 4.309, 20.112], [2.998, 9.836, 22.323], [6.494, 0.256, 18.691], [3.005, 6.025, 23.842], [6.433, 4.392, 20.097], [8.252, 0.446, 22.035], [9.907, 4.177, 20.18], [9.174, 1.82, 14.331], [7.844, 6.527, 18.769], [2.999, 0.779, 23.845], [7.922, 4.13, 18.104], [1.248, 0.447, 22.036], [4.747, 3.176, 21.831], [6.499, 9.837, 22.323], [8.071, 1.506, 17.946], [6.501, 6.026, 23.842], [4.755, 9.685, 18.275], [8.256, 3.17, 21.833], [8.252, 5.699, 22.03], [9.809, 0.15, 18.267], [4.771, 2.929, 19.791], [4.748, 1.925, 23.415], [4.753, 7.172, 23.421], [10.0, 6.024, 23.847], [10.001, 4.585, 22.319], [3.366, 0.833, 16.257], [1.252, 7.171, 23.425], [10.061, 4.14, 16.648], [6.502, 8.468, 23.794], [10.353, 7.969, 17.928], [4.751, 8.424, 21.838], [6.497, 0.779, 23.843], [1.265, 8.172, 19.586], [8.83, 0.181, 14.88], [8.683, 6.923, 16.246], [2.941, 9.546, 20.128], [1.173, 5.111, 18.56], [1.174, 8.527, 16.101], [9.396, 9.437, 13.736], [8.112, 9.523, 18.358], [5.174, 6.592, 18.719], [0.267, 2.652, 12.572], [9.197, 9.666, 11.078], [4.758, 0.342, 14.482], [2.85, 9.925, 13.443], [7.131, 0.28, 15.278], [6.451, 5.248, 16.46], [10.18, 1.833, 19.357], [7.408, 6.245, 15.374], [2.751, 4.565, 16.405], [1.111, 3.873, 14.217], [1.048, 4.612, 15.773], [9.925, 10.373, 16.238], [6.488, 5.33, 18.407], [7.692, 2.93, 15.942]]}, "structure_after_r2SCAN": {"cell_angstrom": [10.5, 10.5, 29.0], "elements": "O O O Si O O Si O O Si Si Si O O Si Si O Si O Si O Si Si Si O O Si O Si O O O Si Si O O Si O O Si O O Si O O O O O O O O O O Si O Si Si O O Si O O O O O O O O Si O O O O O O O Hf Hf Hf Hf Hf Hf O Hf O Hf O O O O Hf O Hf O O O Hf O O Hf O O O O O O Hf Hf O O O O Hf Hf O O O O O O O O O O Hf O O O O O Hf Hf Hf Hf O Hf O Hf O O O O O Hf Ge O O O La O O O La O La O O O O Ge O O Ge O Ge La", "tags": "1001000010000011101111011111001000101000010000101111001100011000011101012112222121111112122211222211221111112121212121112122212122112222121212211111111111111111111111", "positions_angstrom": [[5.38, 1.727, 17.455], [1.394, 6.51, 7.408], [8.62, 4.161, 5.151], [0.49, 6.658, 11.122], [8.257, 10.079, 8.691], [5.277, 7.773, 5.623], [3.845, 8.242, 6.191], [9.301, 0.424, 6.589], [5.096, 8.521, 9.934], [4.896, 7.31, 8.901], [1.675, 0.043, 8.776], [8.517, 4.153, 8.279], [9.757, 8.275, 7.322], [2.667, 0.768, 7.739], [8.247, 0.085, 10.214], [7.733, 3.028, 10.522], [2.728, 1.765, 12.168], [6.628, 7.547, 6.477], [4.292, 6.064, 9.714], [2.602, 0.087, 11.964], [3.949, 2.163, 9.787], [5.994, 7.104, 12.684], [4.367, 3.67, 6.194], [5.474, 9.552, 11.078], [0.779, 0.099, 12.376], [9.838, 5.594, 11.694], [8.344, 5.274, 12.297], [0.4, 7.96, 12.09], [2.022, 5.938, 6.026], [6.277, 7.185, 8.043], [6.732, 10.475, 10.711], [3.202, 4.806, 6.059], [3.911, 0.792, 6.729], [8.727, 9.536, 7.24], [6.438, 2.626, 9.658], [3.847, 7.892, 7.795], [10.189, 9.405, 12.254], [3.892, 2.138, 5.771], [4.679, 3.568, 7.783], [0.535, 7.675, 8.129], [0.061, 2.708, 6.32], [8.352, 5.191, 13.916], [7.195, 4.681, 5.821], [7.486, 8.92, 6.409], [1.434, 8.998, 8.373], [0.747, 5.16, 5.309], [8.61, 1.644, 10.682], [3.81, 9.864, 5.948], [0.112, 7.04, 9.584], [7.881, 3.69, 12.011], [5.98, 8.696, 12.369], [1.464, 3.168, 10.468], [7.202, 4.192, 7.359], [10.064, 4.243, 5.97], [7.19, 6.337, 11.855], [3.612, 5.725, 11.183], [5.148, 2.332, 8.711], [7.341, 6.294, 5.76], [0.371, 0.977, 8.575], [2.957, 2.827, 10.889], [2.168, 10.422, 10.318], [2.702, 7.331, 5.436], [9.688, 4.899, 7.422], [8.979, 2.593, 8.395], [5.714, 4.137, 5.343], [2.046, 6.177, 11.214], [3.758, 4.15, 11.441], [8.246, 4.446, 9.808], [9.943, 1.676, 7.444], [4.54, 6.494, 12.294], [5.21, 1.019, 7.725], [4.34, 0.026, 11.584], [10.448, 0.805, 23.25], [6.353, 7.138, 14.251], [10.515, 9.627, 19.57], [1.699, 3.198, 21.234], [3.452, 4.616, 21.715], [1.699, 1.953, 22.821], [8.705, 7.198, 22.825], [10.302, 6.093, 17.341], [6.951, 4.617, 21.714], [8.852, 2.87, 19.097], [3.606, 1.753, 19.497], [8.992, 8.197, 19.227], [10.616, 6.979, 19.436], [3.538, 0.535, 17.91], [3.374, 7.012, 19.534], [8.71, 8.447, 21.242], [3.069, 7.656, 17.21], [1.701, 5.726, 21.434], [10.452, 9.862, 21.728], [1.703, 8.448, 21.241], [1.705, 3.339, 19.044], [2.553, 2.449, 17.37], [10.455, 8.494, 23.204], [3.45, 8.496, 23.198], [8.7, 1.951, 22.82], [3.449, 3.248, 23.19], [5.583, 2.516, 14.712], [4.134, 2.905, 16.067], [10.45, 3.247, 23.195], [5.2, 0.478, 21.431], [1.79, 10.087, 17.587], [7.032, 1.719, 19.382], [6.901, 9.306, 19.551], [1.1, 6.476, 15.388], [5.008, 8.31, 19.142], [3.58, 5.769, 17.885], [5.202, 5.73, 21.426], [4.985, 4.175, 17.486], [6.948, 3.247, 23.185], [3.526, 4.352, 19.552], [3.449, 9.864, 21.724], [6.977, 0.265, 17.924], [3.455, 6.053, 23.243], [6.784, 4.454, 19.555], [8.703, 0.474, 21.435], [10.351, 4.231, 19.562], [9.065, 1.68, 13.991], [8.342, 6.541, 18.292], [3.45, 0.808, 23.246], [8.257, 4.086, 17.631], [1.698, 0.476, 21.436], [5.198, 3.204, 21.231], [6.95, 9.865, 21.723], [8.652, 1.551, 17.366], [6.952, 6.054, 23.242], [5.202, 9.698, 17.632], [8.706, 3.198, 21.233], [8.703, 5.727, 21.431], [10.331, 0.193, 17.742], [5.22, 2.938, 19.18], [5.199, 1.953, 22.815], [5.204, 7.2, 22.821], [10.451, 6.052, 23.247], [10.452, 4.613, 21.719], [3.65, 0.82, 15.732], [1.702, 7.199, 22.826], [10.422, 4.303, 16.162], [6.953, 8.496, 23.195], [10.861, 8.065, 17.364], [5.202, 8.452, 21.239], [6.948, 0.807, 23.244], [1.744, 8.226, 19.0], [8.928, 0.096, 14.755], [9.034, 7.13, 15.825], [3.414, 9.594, 19.538], [1.65, 5.188, 17.974], [1.734, 8.665, 15.47], [9.156, 9.357, 13.503], [8.632, 9.564, 17.774], [5.636, 6.603, 18.233], [0.235, 2.543, 12.36], [9.305, 9.63, 10.921], [5.109, 0.279, 14.207], [2.889, 9.718, 13.337], [7.307, 0.112, 15.47], [6.792, 5.334, 16.14], [10.684, 1.849, 18.869], [7.707, 6.404, 15.112], [3.065, 4.602, 15.704], [1.205, 3.984, 13.661], [1.347, 4.755, 15.195], [10.388, 10.406, 15.698], [6.986, 5.405, 17.993], [7.871, 3.057, 15.536]]}, "run_times": ["melt and quench of 2 cells with the learned potential PET-MAD, 64 runs (166 atoms): 2,904 to 7,029 s each on 4 vCPUs (AMD EPYC, Intel Xeon).", "r²SCAN relaxation, 128 runs (166 atoms): 100 to 1,535 s each on 16 vCPUs (AMD EPYC, Intel Xeon).", "HSE06 single point, 4 runs (166 atoms): 404 to 807 s each on 16 vCPUs (AMD EPYC, Intel Xeon)."]}